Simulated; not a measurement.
{"formula": "Ba2SrSeO6", "space_group": "Fm-3m", "property": "point defect", "of": {"defect": "interstitial O"}, "method": {"name": "r²SCAN supercell at one k-point, searched from several starting structures in PBEsol, corrected for its size, and set against HSE06's band edges", "program": "VASP 6.6.1, with our DFT code for the band edges and the permittivity, and pydefect 0.10.1 for the correction", "known_error": "This sort of defect wasn't checked systematically, but donors' levels deeper than 0.1 eV were 0.4 eV from measured ones on average, and anion vacancies' 0.6 eV, and localised holes were up to 0.8 eV too deep; formation energies were 0.5 eV off for Schottky and Frenkel pairs, nearly all in halides, and a like calculation of neutral oxygen vacancies was 0.8 eV off."}, "notes": ["O₂ is taken as no richer than at 1000 K and 1 bar, and all else is at 0 K.", "The remaining notes are on the crystal's structure and ground state.", "The gap in r²SCAN is typically 20 to 30% too narrow, by our tests."], "caution": "Some of these results are doubtful; see the notes after them.", "structure": {"cell": {"a": 8.379}, "sites": [["Ba", "8c", 0.25, 0.25, 0.25], ["Sr", "4a", 0, 0, 0], ["Se", "4b", 0.5, 0.5, 0.5], ["O", "24e", 0.2838, 0, 0]], "relaxed_in": "r²SCAN", "starting_structure": "a calculated one from the Materials Project"}, "values": {"host_band_gap_eV": 4.57, "stable_charges": [0, -1, -2], "further_charges_may_be_stable": true, "transition_levels": [{"charges": "0/-1", "above_valence_band_eV": 3.49, "below_conduction_band_eV": 1.07}, {"charges": "-1/-2", "above_valence_band_eV": 3.55, "below_conduction_band_eV": 1.01, "kind": "hole localised at the defect"}], "formation_energy_with_fermi_level_at_valence_band_top_eV": {"0": 2.7, "-1": 6.19, "-2": 9.74}, "formation_energy_with_fermi_level_in_mid_gap_eV": 2.7, "growth_for_these_energies": {"favours_the_defect": "most", "chemical_potentials_from_elements_at_0_K_eV": {"O": -1.1}, "in_equilibrium_with": ["O₂ gas at 1000 K and 1 bar"]}, "opposite_growth": {"chemical_potentials_from_elements_at_0_K_eV": {"O": -1.38}, "in_equilibrium_with": ["solid BaO from the Materials Project", "solid SrO from the Materials Project", "solid BaSeO₃ from the Materials Project"], "adds_to_formation_energy_eV": 0.28}, "unpaired_electrons": {"0": 0, "-1": 1, "-2": 0}, "capture_of_a_carrier": {"charge_before": -1, "captures": "electron", "zero_phonon_line_eV": 1.01, "relaxation_energy_eV": 0.92, "mean_phonon_energy_meV": 46, "huang_rhys_factor": 19.9, "classical_barrier_to_nonradiative_capture_eV": 0.0, "emission_peak_if_radiative_eV": null, "emission_width_at_300_K_eV": null}}, "ground_state": {"method": "r²SCAN", "program": "our DFT code", "energy_above_hull_meV_per_atom": 0, "magnetic_order": "none"}, "notes_on_the_results": {"notes": ["Charges from +2 to −2 were calculated, in a supercell of 60 atoms whose images lie 10.3 Å apart. There, at one mean-value k-point, away from Γ, VASP relaxed 16 defect structures with PBEsol, and then, with r²SCAN, the best at each charge that the defect held. A relaxation stops, often at its first step in the second functional, once it is predicted to gain under 4 meV more in the first or 8 meV in the second, and that gain is counted. One that runs out of steps may have up to 50 meV left. The size correction (after Kumagai and Oba) uses a static permittivity of 16.8.", "Aligned by the mean electrostatic potential, HSE06's valence-band top lies 0.82 eV below r²SCAN's, and its conduction-band bottom 0.38 eV above r²SCAN's, whose gap is 3.37 eV with the supercell's settings. Unless it is said below, a deep level stays put while those edges move, so its depth changes by that edge's shift.", "At the level (−1/−2) the hole is localised on a single O (one with 2 Ba and 2 Sr neighbours). Its energy is taken from the orbital that it empties, in the distorted cell with that orbital filled, since r²SCAN would spread it out, and moves with the valence-band top from r²SCAN to HSE06.", "At a charge of −2, it has 2 Ba at 2.32 Å, 2 Sr at 2.51 to 2.55 Å and 4 O at 2.58 Å. At a charge of 0, it has 1 O at 1.46 Å. At a charge of +2, it has 1 O at 1.40 Å. At a charge of −1 the defect has the localised hole. 71% of its orbital is on one O, with 15% in all on two more O nearby. The first O's 2 bonds to Ba, of 2.32 Å, lengthen by 0.09 Å, and its 2 bonds to Sr, of 2.51 to 2.55 Å, lengthen by between 0.05 and 0.15 Å. Farther out, two O at 2.57 Å move most, by 0.17 Å inwards.", "From its element at 0 K, whatever else that would form, it costs 1.10 eV less.", "At a charge of −1 the defect can capture an electron from the conduction-band bottom, which frees 1.01 eV. The atoms then move, by 2.6 amu^½ Å in mass-weighted distance, and give 0.92 eV to phonons, so the emission peaks at 0.10 eV. Of that relaxation, 0.35 eV is the correction for the cell's size, mostly for the ions' polarisation beyond it. The motion and its forces are only those within the cell. By the forces that set off that motion, the phonons' mean energy is 46 meV, and so the Huang–Rhys factor is 20. That makes the band 0.49 eV wide at half its height in the cold, and 0.57 eV at 300 K. The two states' parabolas cross 0.00 eV up, which is the classical barrier to capture without light. Any error in HSE06's gap passes into these energies. Stiff modes rule the phonons' mean energy, so the Huang–Rhys factor is a lower bound. By these energies so much of what the capture frees goes to phonons that it would hardly give light, so its peak and width are only for information. The electron is taken from its band's edge, though by this method it first traps itself in this crystal, by 0.89 eV, which would lower the zero-phonon line by as much. In our tests in GaN, this method's emission peaks were 0.15 to 0.9 eV too low.", "These further numbers aren't settled. A state at a charge of +1 isn't counted, since this method can't put a further, loosely held hole on the same footing as the trapped first one. If it is counted, then by r²SCAN's own states, at +2, +1, 0, −1 and −2, without the trapped one, (+2/+1) lies 0.03 eV inside the valence band, and (+1/0) lies 0.82 eV above the valence-band top.", "At a charge of +2, but for the move of the valence-band top to HSE06's, holes are bound hardly more deeply than in the perfect crystal, if at all, and may lie on the host. So that charge isn't counted. By this method a hole also traps itself in the perfect crystal, by 0.49 eV, so no more than the rest of its depth binds it to the defect. Whether a charge more positive than 0 is stable isn't known, since that turns on an energy that this method can't give.", "These numbers aren't settled, and are only for information. With the Fermi level at the valence-band top, the formation energy came out at 1.91 eV at a charge of +2. Counted from the valence-band top, the runs put the level (+2/0) at 0.39 eV.", "By this method, the last electron at a charge of −2 is bound hardly more deeply, if at all, than one that traps itself in the perfect crystal, which gains 0.89 eV with its self-interaction avoided. So it may belong or pass to the host, and that charge may not be stable. The charge −1 is stable by only 0.03 eV, which is within this method's error, so it may not be stable at all. Only its likeliest places were calculated, so a lower one may have been missed. Only the nearest neighbours are listed, so longer bonds may be left out. HSE06 often makes so wide a gap too narrow, by a few tenths of an eV or, in the widest, by over 2 eV, so levels may lie further from one edge or both than is given, and one just inside the true gap may be missed. The edges' error also passes into the formation energies of charged states, and of those with a shallow or localised carrier."]}, "run_times": {"this_property": ["Our DFT code, r²SCAN single point (10 atoms, 4×4×4 k-mesh): 4 s on 4 vCPUs (AMD EPYC 9R45).", "Our DFT code, HSE06 single point with band energies (10 atoms, 4×4×4 k-mesh, bands at 1 k-point): 20 s on 16 vCPUs (Intel Xeon).", "Our DFT code, r²SCAN single point with band energies (10 atoms, 5×5×5 k-mesh, bands at 4 k-points): 9 s on 4 vCPUs (Intel Xeon).", "Our DFT code, r²SCAN DFPT Γ-point phonons, permittivity and Born charges with their ground state (10 atoms, 4×4×4 k-mesh, further k-points of its own for the field's response): 54 s on 4 vCPUs (Intel Xeon Platinum 8488C).", "pydefect, finite-size charge corrections, 23 runs: 1 to 3 s each on 4 vCPUs (AMD EPYC), summing to 43 s.", "Its runs, timed or not, include those on the perfect crystal, and any on an element, but not those behind its hull of competing phases."]}}